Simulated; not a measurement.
{"formula": "GeAsSe", "space_group": "Pnna", "property": "a dopant's or impurity's charge states, levels and formation energy", "of": {"defect": "interstitial Al"}, "series": ["Guests between the atoms in GeAsSe (Pnna)", "Al between the atoms in different crystals"], "results": {"r²SCAN+rVV10": {"method": {"name": "r²SCAN+rVV10 supercell at one k-point, searched from several starting structures in PBEsol, with more supplied afterwards, corrected for its size, and set against HSE06's band edges, with the energies of the states that are stable or nearly so from a larger supercell of 96 atoms", "program": "VASP 6.6.1 for the supercells and the alignment of the band edges, and our DFT code for the host's permittivities, gap in HSE06 and competing phases, with our own scripts for the search, the relaxations and the size correction", "known_error": "As it's run here, against 10 measured levels of interstitials (all in Si or Ge), this method was 0.08 eV off on average, or 7% of the gap (18% at worst), where guessing mid-gap is 27% off. Any that it didn't find in the gap (2) count as at its edge. That passed our mark. The tests of the method as it's run here weren't blind: the calculation, and our rules for which values count, were refined after results on those cases had been seen, though nothing was fitted to them. Formation energies were checked only for 8 interstitial 3d metals in Si, and were 0.43 eV (16%) from measured ones on average, and mostly too low.", "formation_energies": "They are VASP's, all lowered by 0.01 eV, which is our DFT code's difference from it on single points at a charge of +1, each with its own elements. That is because VASP's PAW files here are lighter."}, "values": {"host_band_gap_in_HSE06_eV": 2.27, "further_charges_may_be_stable": true, "transition_levels": [{"charges": "+3/+1", "above_valence_band_eV": 0.63, "below_conduction_band_eV": 1.64}, {"charges": "+1/0", "above_valence_band_eV": 1.65, "below_conduction_band_eV": 0.62}, {"charges": "0/-1", "above_valence_band_eV": 1.7, "below_conduction_band_eV": 0.57}, {"charges": "-1/-2", "above_valence_band_eV": 1.94}], "formation_energy_with_fermi_level_at_valence_band_top_eV": {"+3": -0.13, "+2": 0.95, "+1": 1.13, "0": 2.79, "-1": 4.48, "-2": 6.42}, "formation_energy_with_fermi_level_in_mid_gap_eV": 2.27, "growth_for_these_energies": {"favours_the_defect": "most", "chemical_potentials_from_elements_at_0_K_eV": {"Al": -1.73}, "in_equilibrium_with": ["solid GeAs from the Materials Project", "solid Al₂Se₃ from the Materials Project"]}, "unpaired_electrons": {"+3": 0, "+1": 0, "0": 1, "-1": 0, "-2": 1}}, "bader_charges": {"method": "Bader's partition of r²SCAN+rVV10's density in our DFT code, on VASP's structures and spins, in units of e. They are usually much smaller than formal charges.", "by_the_cell's_charge": {"+3": {"guest": 2.2, "nearest_neighbours": [{"element": "Se", "count": 4, "mean_charge": -0.85, "in_the_perfect_crystal": -0.56}]}, "+1": {"guest": 2.13, "nearest_neighbours": [{"element": "As", "count": 2, "mean_charge": -0.61, "in_the_perfect_crystal": -0.15}, {"element": "Se", "count": 2, "mean_charge": -0.96, "in_the_perfect_crystal": -0.56}]}, "0": {"guest": 2.13, "nearest_neighbours": [{"element": "As", "count": 2, "mean_charge": -0.65, "in_the_perfect_crystal": -0.15}, {"element": "Se", "count": 2, "mean_charge": -0.95, "in_the_perfect_crystal": -0.55}]}, "−1": {"guest": 2.13, "nearest_neighbours": [{"element": "As", "count": 2, "mean_charge": -0.66, "in_the_perfect_crystal": -0.15}, {"element": "Se", "count": 2, "mean_charge": -0.96, "in_the_perfect_crystal": -0.55}]}, "−2": {"guest": 2.0, "nearest_neighbours": [{"element": "Ge", "count": 2, "mean_charge": 0.11, "in_the_perfect_crystal": 0.71}, {"element": "As", "count": 1, "mean_charge": -0.72, "in_the_perfect_crystal": -0.15}, {"element": "Se", "count": 1, "mean_charge": -0.86, "in_the_perfect_crystal": -0.56}]}}}, "second_code": {"method": "Our DFT code repeated the stable states in r²SCAN+rVV10 as single points on VASP's structures and spins, with its own PAW files and its own energies of the elements. It then searched each for a lower electronic state, with the spin free and the atoms held. The structures, the band edges, any change in a larger supercell and any hydrogen-like estimate are taken from the first calculation, so those aren't checked.", "levels_above_valence_band": {"(+3/+1)": {"VASP_eV": 0.63, "dft_eV": 0.64, "difference_as_percent_of_the_gap": 0.2}, "(+1/0)": {"VASP_eV": 1.65, "dft_eV": 1.66, "difference_as_percent_of_the_gap": 0.3}, "(0/−1)": {"VASP_eV": 1.7, "dft_eV": 1.7, "difference_as_percent_of_the_gap": 0.4}, "(−1/−2)": {"VASP_eV": 1.94, "dft_eV": 1.92, "difference_as_percent_of_the_gap": -1.1}}, "formation_energy_from_the_elements_in_mid_gap": {"VASP_eV": 0.55, "dft_eV": 0.54, "difference_as_percent": -1.3}, "search_by_charge": {"+3": "It found no state more than 0.05 eV lower.", "+1": "It found no state more than 0.05 eV lower.", "0": "It found no state more than 0.05 eV lower.", "−1": "It found no state more than 0.05 eV lower.", "−2": "It found no state more than 0.05 eV lower."}}, "g0w0": {"method": "Our DFT code ran G₀W₀ from r²SCAN, without spin–orbit coupling, on the host's own cell, with a k-mesh of 3×2×2, and on the defect's closed shells, with the supercell's 48 sites and one k-point. A closed shell's quasiparticle gives the level with the atoms held, and our own code corrects that for the cell's size, taking its charge as a point. VASP's energy of the relaxation that follows is added where an electron leaves, and subtracted where one arrives. A level that takes several electrons at once is the mean of its steps. These levels weren't converged in the cell's size or checked against measurements, and a d or f level can depend strongly on the functional from which G₀W₀ starts.", "host's_gap_eV": 2.42, "levels": {"(+1/0)": {"r²SCAN+rVV10's_level_as_percent_of_HSE06's_gap": 73, "G₀W₀'s_level_above_its_valence_band_eV": 1.83, "as_percent_of_its_gap": 76, "steps": [{"from_charge": 1, "to_charge": 0, "G₀W₀'s_level_with_the_atoms_held_eV": 2.06, "r²SCAN+rVV10's_relaxation_energy_in_the_first_supercell_eV": 0.13, "doubt": "Relaxed from its copy nearest the initial structure, the final state lies 0.23 eV higher in this supercell, so the relaxation energy is unsure by at least that difference.", "change_in_a_larger_supercell_eV": -0.1}]}, "(0/−1)": {"r²SCAN+rVV10's_level_as_percent_of_HSE06's_gap": 75, "G₀W₀'s_level_above_its_valence_band_eV": 1.87, "as_percent_of_its_gap": 77, "steps": [{"from_charge": -1, "to_charge": 0, "G₀W₀'s_level_with_the_atoms_held_eV": 1.62, "r²SCAN+rVV10's_relaxation_energy_in_the_first_supercell_eV": 0.2, "change_in_a_larger_supercell_eV": 0.05}]}}}}, "HSE06": {"method": {"name": "HSE06 supercell at one k-point, with the atoms relaxed from where r²SCAN+rVV10 left them after a search in PBEsol, and from the structures that were supplied afterwards, and corrected for its size, with r²SCAN+rVV10's changes of energy in a larger supercell of 96 atoms", "program": "Our DFT code, after the semilocal runs in VASP 6.6.1, with our own scripts for the search, the relaxations and the size correction", "known_error": "As it's run here, against 9 measured levels of interstitials (all in Si or Ge), this method was 0.13 eV off on average, or 12% of the gap (28% at worst), where guessing mid-gap is 26% off. Any that it didn't find in the gap (2) count as at its edge. That missed our pass mark, since it lacked over a fifth of the levels. It gave no value for 1 more. The tests of the method as it's run here weren't blind: the calculation, and our rules for which values count, were refined after results on those cases had been seen, though nothing was fitted to them."}, "values": {"host_band_gap_eV": 2.29, "further_charges_may_be_stable": true, "transition_levels": [{"charges": "+3/+1", "above_valence_band_eV": 0.66, "below_conduction_band_eV": 1.63}, {"charges": "+1/0", "above_valence_band_eV": 1.73, "below_conduction_band_eV": 0.56}, {"charges": "0/-1", "above_valence_band_eV": 1.79, "below_conduction_band_eV": 0.5}]}}, "DD-RSH-CAM": {"method": {"name": "DD-RSH-CAM supercell at one k-point, with the atoms relaxed from where r²SCAN+rVV10 left them after a search in PBEsol, and from the structures that were supplied afterwards, and corrected for its size, with r²SCAN+rVV10's changes of energy in a larger supercell of 96 atoms", "program": "Our DFT code, after the semilocal runs in VASP 6.6.1, with our own scripts for the search, the relaxations and the size correction", "known_error": "As it's run here, against 9 measured levels of interstitials (all in Si or Ge), this method was 0.23 eV off on average, or 20% of the gap (54% at worst), and mostly too high, where guessing mid-gap is 26% off. Any that it didn't find in the gap (2) count as at its edge. That missed our pass mark, since it lacked over a fifth of the levels. It gave no value for 1 more. The tests of the method as it's run here weren't blind: the calculation, and our rules for which values count, were refined after results on those cases had been seen, though nothing was fitted to them."}, "values": {"host_band_gap_eV": 2.46, "further_charges_may_be_stable": true, "transition_levels": [{"charges": "+3/+1", "above_valence_band_eV": 0.75, "below_conduction_band_eV": 1.71}, {"charges": "+1/0", "above_valence_band_eV": 1.79, "below_conduction_band_eV": 0.67}, {"charges": "0/-1", "above_valence_band_eV": 1.87, "below_conduction_band_eV": 0.59}]}}}, "formation_energy_from_the_elements_in_mid_gap": {"about": "The guest comes from its element at 0 K, and any atom that it replaces returns to its own, so no compound limits their chemical potentials. The Fermi level is in the middle of HSE06's gap, and each method has its own lowest charge there. The elements have r²SCAN's structures and magnetic orders in each method, but for weak moments and moves worth under 0.05 eV, and any change that r²SCAN found in a larger supercell is added in each, unless the notes on HSE06 say otherwise. Unless it's noted otherwise, the r²SCAN and rev-vdW-DF2 values are VASP's, shifted by our DFT code's difference from it on single points in r²SCAN. The HSE06 value comes from the same code and supercells as its levels, with no dispersion forces. The rev-vdW-DF2 value comes from single points in VASP on r²SCAN's structures and spins, at each charge within 0.5 eV of the lowest in r²SCAN. HSE06's and rev-vdW-DF2's formation energies haven't been checked against measurements.", "r²SCAN+rVV10": {"program": "VASP, shifted towards our DFT code", "charge": 1, "energy_eV": 0.54}, "HSE06": {"program": "our DFT code", "charge": 1, "energy_eV": 0.6, "by_charge_with_fermi_level_at_valence_band_top_eV": {"+3": -1.87, "+1": -0.54, "0": 1.19, "−1": 2.98}}, "rev-vdW-DF2": {"program": "VASP, shifted towards our DFT code", "charge": 1, "energy_eV": 0.0}, "agreement": {"on_the_sign": "too near zero to tell", "spread_eV": 0.6, "spread_as_percent_of_the_mean_size": 158}}, "explaining_quantities": {"about": "These are for the first supercell, and the charges that came out stable, except those whose energy is only an estimate. Each functional relaxes from the last one's structure, and stops once it's predicted to gain under 8 meV more (16 in r²SCAN, after its first step), so distances may be a few hundredths of an Å off its own minimum, or still the last one's. One k-point can split bonds that should be equal, by as much as 6% for a soft centre in a narrow gap, and so a splitting of that size doesn't show a real distortion. A guest's move off its site may be false too. Orbitals are Kohn–Sham ones at the supercell's one k-point, which misses the band edges, and count from that functional's own valence-band top with no correction for the cell's charge, so they aren't transition levels. The nearest atoms needn't all be bonded.", "host_band_edges_on_r²SCAN+rVV10's_structure_with_the_mean_potentials_aligned": {"r²SCAN+rVV10": {"valence_band_top_eV": 0.0, "conduction_band_bottom_eV": 1.8}, "HSE06": {"valence_band_top_eV": -0.23, "conduction_band_bottom_eV": 2.04}}, "host_static_permittivity_in_r²SCAN_principal_values": [7.4, 12.0, 12.9], "r²SCAN+rVV10": {"moments_and_shares": "within VASP's atomic spheres", "by_charge": {"+3": {"nearest_atoms_Å": {"Se": [2.42, 2.43, 2.44, 2.45]}, "the_cell's_moment_μB": 0, "highest_filled_orbital": {"eV": -0.09, "percent_on_the_guest": 0}, "lowest_empty_orbital": {"eV": 1.65, "percent_on_the_guest": 6}}, "+1": {"nearest_atoms_Å": {"Se": [2.41, 2.41], "As": [2.45, 2.46]}, "largest_move_of_a_host_atom_Å": 3.22, "the_cell's_moment_μB": 0, "highest_filled_orbital": {"eV": 0.03, "percent_on_the_guest": 1}, "lowest_empty_orbital": {"eV": 1.71, "percent_on_the_guest": 0}}, "0": {"nearest_atoms_Å": {"Se": [2.37, 2.38], "As": [2.46, 2.52]}, "largest_move_of_a_host_atom_Å": 3.21, "the_cell's_moment_μB": 1, "moment_on_the_guest_μB": 0.0, "highest_filled_orbital": {"eV": 0.96, "percent_on_the_guest": 1}, "lowest_empty_orbital": {"eV": 1.52, "percent_on_the_guest": 1}}, "-1": {"nearest_atoms_Å": {"Se": [2.37, 2.38], "As": [2.43, 2.52]}, "largest_move_of_a_host_atom_Å": 3.22, "the_cell's_moment_μB": 0, "highest_filled_orbital": {"eV": 1.13, "percent_on_the_guest": 1}, "lowest_empty_orbital": {"eV": 1.9, "percent_on_the_guest": 0}}, "-2": {"nearest_atoms_Å": {"Se": [2.43], "Ge": [2.45, 2.47], "As": [2.49]}, "largest_move_of_a_host_atom_Å": 4.29, "the_cell's_moment_μB": 1, "moment_on_the_guest_μB": 0.01, "highest_filled_orbital": {"eV": 1.5, "percent_on_the_guest": 1}, "lowest_empty_orbital": {"eV": 1.71, "percent_on_the_guest": 1}}}}, "HSE06": {"moments_and_shares": "Hirshfeld's and Voronoi's, in our DFT code", "by_charge": {"+3": {"nearest_atoms_Å": {"Se": [2.42, 2.42, 2.43, 2.43]}, "largest_move_of_a_host_atom_Å": 0.31, "the_cell's_moment_μB": 0, "highest_filled_orbital": {"eV": -0.15, "percent_on_the_guest": 0}, "lowest_empty_orbital": {"eV": 2.14, "percent_on_the_guest": 7}}, "+1": {"nearest_atoms_Å": {"Se": [2.4, 2.41], "As": [2.45, 2.46]}, "largest_move_of_a_host_atom_Å": 3.22, "the_cell's_moment_μB": 0, "highest_filled_orbital": {"eV": 0.04, "percent_on_the_guest": 2}, "lowest_empty_orbital": {"eV": 2.18, "percent_on_the_guest": 1}}, "0": {"nearest_atoms_Å": {"Se": [2.37, 2.38], "As": [2.46, 2.52]}, "largest_move_of_a_host_atom_Å": 3.21, "the_cell's_moment_μB": 1, "moment_on_the_guest_μB": 0.02, "highest_filled_orbital": {"eV": 1.14, "percent_on_the_guest": 2}, "lowest_empty_orbital": {"eV": 1.96, "percent_on_the_guest": 2}}, "-1": {"nearest_atoms_Å": {"Se": [2.37, 2.38], "As": [2.43, 2.51]}, "largest_move_of_a_host_atom_Å": 3.21, "the_cell's_moment_μB": 0, "highest_filled_orbital": {"eV": 1.32, "percent_on_the_guest": 2}, "lowest_empty_orbital": {"eV": 2.39, "percent_on_the_guest": 1}}}}, "DD-RSH-CAM": {"moments_and_shares": "Hirshfeld's and Voronoi's, in our DFT code", "by_charge": {"+3": {"nearest_atoms_Å": {"Se": [2.42, 2.42, 2.43, 2.43]}, "largest_move_of_a_host_atom_Å": 0.31, "the_cell's_moment_μB": 0, "highest_filled_orbital": {"eV": -0.17, "percent_on_the_guest": 0}, "lowest_empty_orbital": {"eV": 2.29, "percent_on_the_guest": 7}}, "+1": {"nearest_atoms_Å": {"Se": [2.4, 2.41], "As": [2.45, 2.46]}, "largest_move_of_a_host_atom_Å": 3.22, "the_cell's_moment_μB": 0, "highest_filled_orbital": {"eV": 0.03, "percent_on_the_guest": 2}, "lowest_empty_orbital": {"eV": 2.33, "percent_on_the_guest": 1}}, "0": {"nearest_atoms_Å": {"Se": [2.37, 2.38], "As": [2.46, 2.52]}, "largest_move_of_a_host_atom_Å": 3.21, "the_cell's_moment_μB": 1, "moment_on_the_guest_μB": 0.02, "highest_filled_orbital": {"eV": 1.14, "percent_on_the_guest": 2}, "lowest_empty_orbital": {"eV": 2.1, "percent_on_the_guest": 2}}, "-1": {"nearest_atoms_Å": {"Se": [2.37, 2.38], "As": [2.43, 2.52]}, "largest_move_of_a_host_atom_Å": 3.21, "the_cell's_moment_μB": 0, "highest_filled_orbital": {"eV": 1.32, "percent_on_the_guest": 2}, "lowest_empty_orbital": {"eV": 2.56, "percent_on_the_guest": 1}}}}}, "structure": {"host": {"relaxed_in": "r²SCAN+rVV10", "relaxed_by": "our DFT code", "cell": {"a": 5.086, "b": 10.189, "c": 11.909}, "sites": [["Ge", "4c", 0.25, 0, 0.2344], ["Ge", "4d", 0.7054, 0.25, 0.25], ["As", "8e", 0.0785, 0.5855, 0.8689], ["Se", "8e", 0.0714, 0.6565, 0.3899]], "starting_structure": "a measured one from the Crystallography Open Database"}, "defect_in_r²SCAN+rVV10": {"supercell_vectors_Å": [[10.172, 0.0, 0.0], [0.0, 10.189, 0.0], [0.0, 0.0, 11.909]], "the_16_nearest_atoms_from_the_guest_by_charge_Å": {"+3": [["Se", -1.52, 1.48, 1.17], ["Se", 1.57, -1.48, 1.12], ["Se", -0.67, -1.64, -1.68], ["Se", 0.69, 1.66, -1.66], ["Ge", 0.03, 0.01, -3.3], ["Ge", -2.54, -0.1, 2.72], ["Ge", 2.6, 0.05, 2.71], ["Se", -3.33, -1.64, 1.12], ["Ge", 0.16, -2.62, 2.86], ["Ge", -0.08, 2.57, 2.92], ["Se", 3.44, 1.59, 1.14], ["As", -0.86, -0.93, 4.32], ["As", 0.92, 0.84, 4.33], ["As", 0.93, 4.19, 1.38], ["As", -0.83, -4.29, 1.34], ["Se", -4.13, 1.58, -1.48]], "+1": [["Se", 0.68, 1.74, 1.52], ["Se", -0.7, -1.65, 1.61], ["As", -1.71, 0.88, -1.53], ["As", 1.71, -0.87, -1.54], ["Ge", 0.12, 0.05, 3.39], ["Ge", -2.4, -2.55, 0.01], ["Ge", 2.43, 2.58, -0.04], ["Ge", 2.75, -2.54, -0.09], ["Ge", -2.77, 2.54, -0.07], ["As", -3.42, -0.88, -1.46], ["As", 3.44, 0.88, -1.48], ["Se", -0.9, -3.45, -1.6], ["Se", 0.94, 3.5, -1.66], ["Se", 4.16, -1.6, 1.6], ["As", 1.68, -4.21, 1.39], ["As", 0.87, 0.73, -4.62]], "0": [["Se", 0.86, -1.55, 1.57], ["Se", -0.86, 1.78, 1.34], ["As", -1.71, -0.84, -1.56], ["As", 1.84, 0.61, -1.62], ["Ge", -0.36, 1.82, -2.59], ["Ge", 2.21, -2.61, -0.06], ["Ge", -2.58, 2.55, -0.08], ["Ge", 2.76, 2.44, -0.3], ["Ge", -2.76, -2.55, -0.11], ["As", -3.49, 0.81, -1.57], ["Se", 0.77, -3.49, -1.76], ["As", 3.56, -1.17, -1.52], ["As", 1.51, 4.0, 1.17], ["Se", 4.09, 1.55, 1.46], ["Se", 1.58, 1.62, 4.08], ["Se", -1.68, -1.54, 4.11]], "-1": [["Se", 0.81, -1.6, 1.55], ["Se", -0.89, 1.74, 1.36], ["As", -1.62, -0.65, -1.7], ["As", 1.85, 0.56, -1.61], ["Ge", -0.32, 1.72, -2.68], ["Ge", 2.16, -2.67, -0.06], ["Ge", -2.61, 2.5, -0.08], ["Ge", 2.77, 2.39, -0.32], ["Ge", -2.65, -2.57, -0.19], ["As", -3.55, 0.81, -1.59], ["As", 3.53, -1.24, -1.5], ["Se", 0.71, -3.57, -1.74], ["As", 1.53, 3.95, 1.16], ["Se", 4.11, 1.48, 1.44], ["Se", -1.63, 3.88, -1.86], ["Se", 1.59, 1.63, 4.08]], "-2": [["Se", -0.38, -1.09, 2.13], ["Ge", -0.99, -1.69, -1.47], ["Ge", 1.84, 0.9, -1.38], ["As", -1.67, 1.84, 0.16], ["Se", -2.44, -2.68, 0.15], ["Ge", -3.22, 0.94, -1.5], ["Se", 2.7, -2.49, 0.13], ["Ge", -0.56, 3.46, -1.33], ["As", 1.0, 1.85, 3.14], ["Se", 0.95, 2.48, -2.92], ["Se", -2.44, -0.66, -3.08], ["As", -2.66, 0.45, 2.94], ["As", 3.57, 1.82, 0.09], ["Se", 2.79, -0.49, -3.08], ["As", 0.92, -3.04, 2.77], ["As", 2.75, 0.14, 3.24]]}}}, "notes": {"on all the methods": ["Charges from +3 to −3 were calculated, in a supercell of 48 atoms whose images lie 10.2 Å apart. There, at one mean-value k-point, away from Γ, VASP relaxed 153 defect structures with PBEsol, and then, with r²SCAN+rVV10, the best at each charge that the defect held. A relaxation stops, often at its first step in the second functional, once it is predicted to gain under 4 meV more in the first or 8 meV in the second (16 after its first step), and that gain is counted. One that runs out of steps may have up to 50 meV left. The size correction (after Kumagai and Oba) uses a static permittivity of 7.4 to 12.9 by axis. Of the structures in PBEsol, 84 began from random places, at charges of +3, +2, +1, 0, −1, −2 and −3, and 26 of these came to no usable end. Where PBEsol left other forms near the best there, the lowest few were relaxed in r²SCAN+rVV10 too. Last, 15 in PBEsol began from the best structure of a nearby charge. That stage, with its finds carried to nearby charges, lowered the first supercell's own state by 0.10 eV at −1. Since the first supercell's size can decide between close structures, eleven more of them, at charges of +3, +2, +1, 0, −1 and −2, were relaxed in r²SCAN+rVV10 in a larger one too. So were two that came of relaxing a winner's structure at a nearby charge in the first supercell, at charges of +2 and −1. For the charge +1 such a structure lies 0.30 eV (13% of HSE06's gap) below the earlier choice there, and 0.04 eV below it in the first supercell. It takes that one's place in both cells. Unless it was supplied later, a structure that was replaced didn't go on to the hybrids, in which it could be the lower. After all that, five more structures were supplied, since other runs of ours suggested a lower state or a further stable charge. At +2 there was one from an earlier pass of this study, which the present one had replaced or dropped. At 0, −1 and −2 there were three that we had reached by relaxations, at this charge or others, from a starting structure with the guest in a host atom's place and that atom beside it. At +1 there was one that we had reached by relaxations, at this charge or others, from a structure that our searches by DFT had found for another guest in this crystal. Each was relaxed in r²SCAN+rVV10 in the first supercell and, if it was sound there, in the larger one, which decides. That lowered r²SCAN+rVV10's own state by 0.29 eV at +2, 0.93 eV at +1, 0.79 eV at 0, 0.59 eV at −1 and 1.11 eV at −2. Each form that we had reached so was also tried in PBEsol at any nearby charge where it seemed promising, and only the best were supplied.", "At a charge of −1 and −3 at least one starting structure didn't settle, or moved atoms too far out for this cell, and is left out. At a charge of −3 the search's last stage found a form 0.5 eV lower in PBEsol. It isn't counted, since it moved atoms too far out for this cell, may have distorted the crystal as a whole, or didn't settle in r²SCAN+rVV10, so such a state isn't ruled out, and the energy and levels at that charge may be off by as much.", "But for what was supplied, only its likeliest places and some random ones were calculated, so a lower one may have been missed.", "A guest that takes a host atom's site, and leaves that atom between the others, can count as this defect too, but the search often misses such forms. The values aren't compared with those of the two as separate defects, which may cost less.", "At a charge of +1, 0 and −1 it has in effect taken one Ge's site in the first supercell, so the atom without a site is the host's.", "Only the nearest neighbours are listed, so longer bonds may be left out.", "Every value leaves out spin–orbit coupling, which in r²SCAN+rVV10 narrows the host's gap by 0.02 eV (1%).", "The host was relaxed with its symmetry kept. On a coarser k-mesh that both codes took, VASP's gap with the supercell's PAW files differs from our DFT code's in HSE06 by −0.019 eV (−0.8%), and in DD-RSH-CAM by −0.036 eV (−1.5%).", "DD-RSH-CAM's share of exact exchange comes from the electronic permittivity in r²SCAN, and wasn't made self-consistent. Fitted to the screening in the random-phase approximation on r²SCAN's bands, its inverse range is 1.19 Å⁻¹.", "The search can still miss a lower structure. In 91 settled defects of a random sample, twelve further random starting structures at each charge that they held lowered the least energy at some Fermi level by over 0.1 eV in 11, in r²SCAN's first supercell. The median of those falls was 0.4 eV (17% of the gap), and the largest 1.9 eV. Counting unstable charges too, 27 of 424 states fell by over 0.1 eV. This record's values include no such further random structures.", "At a charge of −1, the search's last stage replaced its earlier state, for a gain of under 0.5 eV. That earlier state could still be the lower in a larger supercell or a hybrid.", "To scale any error here, 0.1 eV is 4.4% of this crystal's gap in HSE06. The tests and other runs of ours that the methods' notes cite mostly used earlier builds of the programs."], "on r²SCAN+rVV10": ["Aligned by the mean electrostatic potential, HSE06's valence-band top lies 0.23 eV below r²SCAN+rVV10's, and its conduction-band bottom 0.24 eV above r²SCAN+rVV10's, whose gap is 1.80 eV with the supercell's settings. Unless it is said below, a deep level stays put while those edges move, so its depth changes by that edge's shift.", "With r²SCAN+rVV10, VASP also relaxed the states that are stable or nearly so in a larger supercell, of 96 atoms whose images lie 14.4 Å apart, and corrected them likewise. That changed their energies by +0.47 eV at +3, +0.14 eV at +2, +0.24 eV at +1, +0.14 eV at 0, +0.19 eV at −1, +0.39 eV at −2 and +0.23 eV at −3. The results include those changes, while the structures are the first cell's. Any other charge takes the change of the nearest one that was repeated, or of that one's earlier structure where the larger cell chose another. Counting from the valence-band top, and with the structures that the larger cell chose, the first cell alone gave (+3/+1) at 0.75 eV; (+1/−1) at 1.70 eV; (−1/−2) at 1.74 eV. A still larger cell might move (+3/+1), (−1/−2) and the formation energy by up to as much again, either way.", "The level (+3/+1) takes more than one electron at once (negative U), and there the charge +2 lies 0.45 eV higher. At a charge of −2 the electron has a wide orbital made of the band's own states, so that electron's energy is counted from the conduction-band bottom, and moves with it from r²SCAN to HSE06.", "At a charge of +3, it has 4 Se at 2.43 Å. At a charge of +1, it has 2 Se at 2.41 Å and 2 As at 2.46 Å, and one Ge atom has moved 3.2 Å away from it. At a charge of 0, with one unpaired electron and 43% of the atoms' spin on one Ge, it has 2 Se at 2.38 Å and 2 As at 2.46 to 2.52 Å, and one Ge atom has moved 3.2 Å away from it. At a charge of −1, it has 2 Se at 2.38 Å and 2 As at 2.43 to 2.52 Å, and one Ge atom has moved 3.2 Å away from it. At a charge of −2, with one unpaired electron and 50% of the atoms' spin on two Ge, two As and one Se, it has 1 Se at 2.43 Å, 2 Ge at 2.45 to 2.47 Å and 1 As at 2.49 Å, and one As atom has moved 4.3 Å away from it.", "At a charge of −3 it or the atoms near it can rearrange, but the best such structure that was found misses being stable by 0.76 eV where it comes nearest: it has 3 Se at 2.44 to 2.75 Å and 2 Ge at 2.54 Å, and one Se atom has moved 1.3 Å away from it.", "From its element at 0 K, whatever else that would form, it costs 1.73 eV less.", "At a charge of +3 the defect can capture an electron from the conduction-band bottom, which frees 1.19 eV. Its luminescence isn't settled, since its relaxation energy depends too much on the supercell. The atoms then rearrange, by 18.9 amu^½ Å in mass-weighted distance. An atom moves by 1.5 Å or more, even to the nearest copy of the final structure. Any error in HSE06's gap passes into these energies. This capture is at the level (+3/+2), 1.08 eV above the valence-band top and 1.19 eV below the conduction-band bottom. That isn't among the levels above, since the state at a charge of +2 misses being stable by 0.45 eV where it comes nearest. In that state, with one unpaired electron and 37% of the atoms' spin on one Ge and one Al, it has 2 Se at 2.44 Å and 2 As at 2.51 Å.", "These numbers aren't settled, and are only for information. With the Fermi level at the valence-band top, the formation energy came out at 9.45 eV at a charge of −3.", "With the Fermi level less than 0.04 eV above the valence-band top its energy is below zero, so it would form until it had pushed the Fermi level back.", "The size correction reaches 1.5 eV in the first supercell, so the energy at a charge of +3 is less sure. The charge 0 is stable by only 0.02 eV, which is within this method's error, so it may not be stable at all.", "The chemical potentials rest on energies at 0 K in r²SCAN+rVV10, by our DFT code, of the elements, the host and any competing phases, each relaxed within its symmetry and searched for lower magnetic states in small cells. Those phases were picked from lists of known and predicted crystals by earlier calculations and learned potentials' estimates, so one may have been missed. Unmeasured cells that seem to be only the host with a little of the guest weren't counted.", "At a charge of −2 it has in effect taken one As's site in the first supercell, so the atom without a site is the host's."], "on HSE06": ["Our DFT code then relaxed the perfect cell and twelve of the defect's structures in HSE06, on the same lattice but without dispersion forces. The perfect cell's atoms moved by up to 0.03 Å, which gained 0.04 eV, and the defect's structures were given the same moves beforehand. The valence-band top and the gap of 2.29 eV are HSE06's by our DFT code for the crystal's own cell, whose atoms were relaxed likewise, but on a k-mesh and with its symmetry kept. That widened the gap by 0.02 eV.", "At each structure's end our DFT code searched for a lower electronic state, with the net spin free. The atoms were held in that search, so it can miss a state that is lower only once they have moved. For the states that count it found none more than 0.03 eV lower.", "Last, this hybrid relaxed the defect straight from each supplied structure. At +2, +1, 0 and −1 that gave the state that counts, whose gain on relaxing is from there. At −2 that came to no usable end.", "With r²SCAN+rVV10, VASP also relaxed the states that are stable or nearly so in a larger supercell, of 96 atoms whose images lie 14.4 Å apart, and corrected them likewise. That changed their energies by +0.47 eV at +3, +0.14 eV at +2, +0.24 eV at +1, +0.14 eV at 0, +0.19 eV at −1, +0.39 eV at −2 and +0.23 eV at −3. HSE06 wasn't run in that cell, and its energies at those charges are given the same changes. A still larger cell might move a level by up to as much again, either way. Any other charge takes the change of the nearest one that was repeated, or of that one's earlier structure where the larger cell chose another. But the hybrid's state takes +0.27 eV at −2 instead, which is r²SCAN+rVV10's change for another of its structures or spins.", "As the Fermi level rises through the gap, the defect's charge goes from +3 to +1, then 0, then −1. (+3/+1) lies 0.66 eV above the valence-band top and 1.63 eV below the conduction-band bottom. It takes more than one electron at once (negative U), and there the charge +2 lies 0.44 eV higher. (+1/0) lies 1.73 eV above the valence-band top and 0.56 eV below the conduction-band bottom. (0/−1) lies 1.79 eV above the valence-band top and 0.50 eV below the conduction-band bottom.", "Counting from the valence-band top, the study from r²SCAN+rVV10's energies, in HSE06's gap of 2.27 eV on r²SCAN's structure, has (+3/+1) at 0.63 eV; (+1/0) at 1.65 eV; (0/−1) at 1.69 eV; (−1/−2) at 1.94 eV.", "At a charge of +3, it has 4 Se at 2.43 Å. At a charge of +1, it has 2 Se at 2.41 Å and 2 As at 2.46 Å, and one Ge atom has moved 3.2 Å away from it. At a charge of 0, with one unpaired electron and 38% of the atoms' spin on one Ge, it has 2 Se at 2.37 Å and 2 As at 2.46 to 2.52 Å, and one Ge atom has moved 3.2 Å away from it. At a charge of −1, it has 2 Se at 2.38 Å and 2 As at 2.43 to 2.51 Å, and one Ge atom has moved 3.2 Å away from it.", "At a charge of −3 it can rearrange, but the best such structure that was found misses being stable by 0.62 eV where it comes nearest: it has 3 Se at 2.42 to 2.75 Å and 2 Ge at 2.53 Å, and one Se atom has moved 1.3 Å away from it.", "The defect's own relaxation in HSE06 gained 0.03 eV at +3, 0.02 eV at +2, 0.01 eV at +1, 0.01 eV at 0, 0.02 eV at −1, 0.04 eV at −2 and 0.04 eV at −3.", "The following capture's numbers are only for information, and aren't settled, since one of its two states isn't counted as stable. At a charge of +3 the defect can capture an electron from the conduction-band bottom, which frees 1.18 eV. Its luminescence isn't settled, since its relaxation energy depends too much on the supercell, so these numbers are only for information. The atoms then rearrange, by 19.2 amu^½ Å in mass-weighted distance, and give 0.32 eV to phonons, so the emission peaks at 0.87 eV. That relaxation includes its change of +0.18 eV from the first supercell to the larger one in r²SCAN+rVV10, since that cell changed the two charges' energies unequally. Of the first supercell's 0.14 eV, 0.02 eV is the correction for the cell's size, mostly for the ions' polarisation beyond it. The motion and its forces are only those within the cell. An atom moves by 1.5 Å or more, even to the nearest copy of the final structure. By the forces that set off that motion, the phonons' mean energy is 18 meV, and so the Huang–Rhys factor is 17. That makes the band 0.18 eV wide at half its height in the cold, and 0.31 eV at 300 K. The two states' parabolas cross 0.60 eV up, which is the classical barrier to capture without light. Any error in HSE06's gap passes into these energies. This capture is at the level (+3/+2), 1.10 eV above the valence-band top and 1.18 eV below the conduction-band bottom. That isn't among the levels above, since the state at a charge of +2 misses being stable by 0.44 eV where it comes nearest. In that state, with one unpaired electron and 38% of the atoms' spin on one Ge, one Al and one Se, it has 2 Se at 2.43 to 2.46 Å and 2 As at 2.52 Å.", "The charge 0 is stable by only 0.03 eV, which is within this method's error, so it may not be stable at all."], "on DD-RSH-CAM": ["Our DFT code then relaxed the perfect cell and twelve of the defect's structures in DD-RSH-CAM, on the same lattice but without dispersion forces. The perfect cell's atoms moved by up to 0.02 Å, which gained 0.03 eV, and the defect's structures were given the same moves beforehand. The valence-band top and the gap of 2.46 eV are DD-RSH-CAM's by our DFT code for the crystal's own cell, whose atoms were relaxed likewise, but on a k-mesh and with its symmetry kept. That widened the gap by 0.01 eV. DD-RSH-CAM's share of exact exchange falls from 100% at short range to 12% at long range, which is the inverse of the crystal's electronic permittivity, and is half way between at 0.4 Å.", "At each structure's end our DFT code searched for a lower electronic state, with the net spin free. The atoms were held in that search, so it can miss a state that is lower only once they have moved. For the states that count it found none more than 0.03 eV lower.", "Last, this hybrid relaxed the defect straight from each supplied structure. At +2, +1, 0 and −1 that gave the state that counts, whose gain on relaxing is from there. At −2 that came to no usable end.", "With r²SCAN+rVV10, VASP also relaxed the states that are stable or nearly so in a larger supercell, of 96 atoms whose images lie 14.4 Å apart, and corrected them likewise. That changed their energies by +0.47 eV at +3, +0.14 eV at +2, +0.24 eV at +1, +0.14 eV at 0, +0.19 eV at −1, +0.39 eV at −2 and +0.23 eV at −3. DD-RSH-CAM wasn't run in that cell, and its energies at those charges are given the same changes. A still larger cell might move a level by up to as much again, either way. Any other charge takes the change of the nearest one that was repeated, or of that one's earlier structure where the larger cell chose another. But the hybrid's state takes +0.27 eV at −2 instead, which is r²SCAN+rVV10's change for another of its structures or spins.", "As the Fermi level rises through the gap, the defect's charge goes from +3 to +1, then 0, then −1. (+3/+1) lies 0.75 eV above the valence-band top and 1.71 eV below the conduction-band bottom. It takes more than one electron at once (negative U), and there the charge +2 lies 0.40 eV higher. (+1/0) lies 1.79 eV above the valence-band top and 0.67 eV below the conduction-band bottom. (0/−1) lies 1.87 eV above the valence-band top and 0.59 eV below the conduction-band bottom.", "Counting from the valence-band top, the study from r²SCAN+rVV10's energies, in HSE06's gap of 2.3 eV, has (+3/+1) at 0.63 eV; (+1/0) at 1.65 eV; (0/−1) at 1.69 eV; (−1/−2) at 1.94 eV. That puts (+3/+1) 1.64 eV, (+1/0) 0.62 eV, (0/−1) 0.57 eV and (−1/−2) 0.33 eV below HSE06's conduction-band bottom.", "At a charge of +3, it has 4 Se at 2.43 Å. At a charge of +1, it has 2 Se at 2.40 Å and 2 As at 2.46 Å, and one Ge atom has moved 3.2 Å away from it. At a charge of 0, with one unpaired electron and 37% of the atoms' spin on one Ge, it has 2 Se at 2.37 Å and 2 As at 2.46 to 2.52 Å, and one Ge atom has moved 3.2 Å away from it. At a charge of −1, it has 2 Se at 2.38 Å and 2 As at 2.43 to 2.52 Å, and one Ge atom has moved 3.2 Å away from it.", "At a charge of −3 it can rearrange, but the best such structure that was found misses being stable by 0.42 eV where it comes nearest: it has 3 Se at 2.42 to 2.76 Å and 2 Ge at 2.54 Å, and one Se atom has moved 1.3 Å away from it.", "The defect's own relaxation in DD-RSH-CAM gained 0.03 eV at +3, 0.02 eV at +2, 0.01 eV at +1, 0.01 eV at 0, 0.02 eV at −1, 0.04 eV at −2 and 0.04 eV at −3.", "The following capture's numbers are only for information, and aren't settled, since one of its two states isn't counted as stable. At a charge of +3 the defect can capture an electron from the conduction-band bottom, which frees 1.31 eV. Its luminescence isn't settled, since its relaxation energy depends too much on the supercell, so these numbers are only for information. The atoms then rearrange, by 19.2 amu^½ Å in mass-weighted distance, and give 0.33 eV to phonons, so the emission peaks at 0.98 eV. That relaxation includes its change of +0.18 eV from the first supercell to the larger one in r²SCAN+rVV10, since that cell changed the two charges' energies unequally. Of the first supercell's 0.15 eV, 0.02 eV is the correction for the cell's size, mostly for the ions' polarisation beyond it. The motion and its forces are only those within the cell. An atom moves by 1.5 Å or more, even to the nearest copy of the final structure. By the forces that set off that motion, the phonons' mean energy is 17 meV, and so the Huang–Rhys factor is 20. That makes the band 0.17 eV wide at half its height in the cold, and 0.31 eV at 300 K. The two states' parabolas cross 0.73 eV up, which is the classical barrier to capture without light. Any error in DD-RSH-CAM's gap passes into these energies. This capture is at the level (+3/+2), 1.15 eV above the valence-band top and 1.31 eV below the conduction-band bottom. That isn't among the levels above, since the state at a charge of +2 misses being stable by 0.40 eV where it comes nearest. In that state, with one unpaired electron and 38% of the atoms' spin on one Ge, one Al and one Se, it has 2 Se at 2.43 to 2.46 Å and 2 As at 2.52 Å.", "The charge 0 is stable by only 0.04 eV, which is within this method's error, so it may not be stable at all."]}, "run_times": ["HSE06 single point, with a search for lower states, in our DFT code, 2 runs (48 to 49 atoms): 204 to 205 s each on 8 vCPUs (AMD EPYC).", "HSE06 relaxation, with a search for lower states, in our DFT code, 10 runs (48 to 49 atoms): 183 to 1,024 s each on 8 vCPUs (AMD EPYC, Intel Xeon).", "HSE06 band edges of the host in our DFT code (24 atoms): 22 s on 16 vCPUs (AMD EPYC).", "HSE06 relaxation of the host's own cell in our DFT code (24 atoms): 262 s on 8 vCPUs (Intel Xeon).", "HSE06 band edges of the host in our DFT code (24 atoms): 145 s on 8 vCPUs (Intel Xeon).", "DD-RSH-CAM single point, with a search for lower states, in our DFT code (48 atoms): 278 s on 8 vCPUs (AMD EPYC).", "DD-RSH-CAM relaxation, with a search for lower states, in our DFT code, 9 runs (48 to 49 atoms): 247 to 1,416 s each on 8 vCPUs (AMD EPYC, Intel Xeon).", "DD-RSH-CAM band edges of the host in our DFT code (24 atoms): 45 s on 16 vCPUs (AMD EPYC).", "DD-RSH-CAM relaxation of the host's own cell in our DFT code (24 atoms): 362 s on 8 vCPUs (Intel Xeon).", "DD-RSH-CAM band edges of the host in our DFT code (24 atoms): 157 s on 8 vCPUs (Intel Xeon).", "HSE06 relaxation, with a search for lower states, in our DFT code, 4 runs (49 atoms): 13 to 23 s each on one H100.", "DD-RSH-CAM relaxation, with a search for lower states, in our DFT code, 5 runs (49 atoms): 18 to 28 s each on one H100.", "DD-RSH-CAM single point, with a search for lower states, in our DFT code (49 atoms): 17 s on one H100.", "HSE06 single point of a reference in our DFT code (1 atoms): 11 s on 8 vCPUs (AMD EPYC).", "r²SCAN+rVV10 single point, with a search for lower states, in our DFT code, 6 runs (48 to 49 atoms): 44 to 160 s each on 8 vCPUs (AMD EPYC, AMD EPYC 9755, Intel Xeon).", "r²SCAN+rVV10 single point of a reference in our DFT code (1 atoms): 2 s on 8 vCPUs (AMD EPYC).", "G₀W₀ of the host in our DFT code (24 atoms): 38 s on 16 vCPUs (AMD EPYC).", "G₀W₀ of a doped supercell in our DFT code, 2 runs (49 atoms): 70 to 109 s each on 16 vCPUs (AMD EPYC, AMD EPYC 9755)."]}